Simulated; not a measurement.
{"formula": "Rb3CaMn2Br9", "space_group": "P-3m1", "property": "relaxed structure and formation energy", "method": {"name": "r²SCAN+U+rVV10 (U = 1.7 eV on Mn)", "program": "dft", "known_error": "On oxides and halides with a U in our tests, it missed measured formation enthalpies by 0.03 eV per atom and volumes by 2% on average. Its competing phases and elements may have used any of our builds. Put on one zero, their energies agreed within 0.13 meV per atom in nine of ten, but about one magnetic run in fifty ended in another state."}, "notes": ["A learned potential took the relaxation's first steps, and DFT finished it. No distortion of lower symmetry was looked for, except any that an order of spins or orbitals brings, so the crystal may be unstable against one.", "The hull is built from a list of measured and predicted phases of these elements, in the same method. Most of those were relaxed by a learned potential and then loosely by DFT, which in a few left the potential's cell as it was.", "The energies of the metals with a U, and of O₂, F₂ and Cl₂, each have a shift that is fitted to measured formation enthalpies.", "A label such as Rb1 counts that element's sites, in the structure's order.", "The formation energy is relative to bcc Rb, fcc Ca, Mn's fitted energy and solid Br₂.", "Our list of phases has no other structure of this formula, so none was compared.", "In our tests on five chlorides and bromides, the gap in r²SCAN with a U was up to 1.5 eV too narrow.", "r²SCAN+U+rVV10 can choose the wrong magnetic order, or give one to a crystal that really has none."], "structure": {"cell": {"a": 7.666, "c": 9.41}, "sites": [["Rb", "1a", 0, 0, 0], ["Rb", "2d", "1/3", "2/3", 0.3275], ["Ca", "1b", 0, 0, 0.5], ["Mn", "2d", "1/3", "2/3", 0.8394], ["Br", "3e", 0.5, 0, 0], ["Br", "6i", 0.1715, 0.8285, 0.6746]], "relaxed_in": "r²SCAN+U+rVV10 (U = 1.7 eV on Mn)", "before_relaxation": {"source": "a calculated one from the Alexandria database", "space_group": "P-3m1", "cell": {"a": 7.771, "c": 9.552}, "sites": [["Rb", "1a", 0, 0, 0], ["Rb", "2d", "1/3", "2/3", 0.3225], ["Ca", "1b", 0, 0, 0.5], ["Mn", "2d", "1/3", "2/3", 0.8389], ["Br", "3e", 0.5, 0, 0], ["Br", "6i", 0.1722, 0.8278, 0.6759]]}}, "values": {"formation_energy_eV_per_atom": -1.767, "energy_above_hull_meV_per_atom": 29, "band_gap_eV": 4.31, "gap_is_direct": false, "least_direct_gap_eV": 4.37, "density_g_per_cm3": 3.9, "volume_Å3_per_atom": 31.93, "magnetic_order": "antiferromagnetic", "kind_of_order_is_decided_in_this_method": true, "net_moment_μB_per_formula_unit": 0.0, "dimensions_of_bonding": 3, "is_polar": false, "nearest_neighbours_Å": {"Mn–Br": 2.65, "Ca–Br": 2.81, "Rb–Br": 3.79}, "neighbours": {"Rb1": "12 Br (6 at 3.82 and 6 at 3.83 Å) [RbBr₁₂ cuboctahedron]", "Rb2": "12 Br (3 at 3.79, 6 at 3.83 and 3 at 3.91 Å) [RbBr₁₂ cuboctahedron]", "Ca": "6 Br at 2.81 Å [CaBr₆ octahedron]", "Mn": "6 Br (3 at 2.65 and 3 at 2.68 Å) [MnBr₆ octahedron]", "Br1": "2 Mn at 2.68 Å (180° apart) and 4 Rb (2 at 3.79 and 2 at 3.83 Å)", "Br2": "1 Mn at 2.65 Å, 1 Ca at 2.81 Å and 4 Rb (1 at 3.82, 2 at 3.83 and 1 at 3.91 Å)"}, "lowest_mixture_of_other_formulas": [{"formula": "RbMnBr3", "space_group": "Pnma", "share_of_atoms": 0.667, "formation_energy_eV_per_atom": -1.585, "structure_is_by_analogy": true}, {"formula": "RbCaBr3", "space_group": "Cmcm", "share_of_atoms": 0.333, "formation_energy_eV_per_atom": -2.219, "structure_is_by_analogy": true}], "energy_above_that_mixture_meV_per_atom": 29}, "notes_on_the_results": {"notes": ["Through its 6 Br, Ca shares corners with 6 Mn. Through its 6 Br, Mn shares corners with 3 Ca and 3 Mn (Mn–Br–Mn 180°). That count leaves out Rb.", "Occupations of the d shells' natural orbitals, out of 1 for each spin, with U = 1.7 eV on Mn: Mn, majority 1.00 × 3, 0.99 × 2 and minority 0.10 × 2, 0.03 × 3.", "The band gap is indirect, from A to Γ. The least direct gap lies at Γ."]}, "run_times": {"relaxation_and_ground_state": ["The learned potential PET-OMat, first guess at the structure, which DFT may not use (15 atoms): 9 s on 4 vCPUs (Intel Xeon).", "r²SCAN+U+rVV10 single point, 5 runs (15 atoms, spin-polarised): from 20 s (18 k-points) to 26 s (48 k-points, light settings) on 4 vCPUs (Intel Xeon), summing to 1.8 min.", "r²SCAN+U+rVV10 single point, 8 runs (spin-polarised): from 8 s (30 atoms, 9 k-points, light settings) to 25 s (30 atoms, 24 k-points, light settings) on 16 vCPUs (Intel Xeon), summing to 1.9 min.", "r²SCAN+U+rVV10 relaxation (15 atoms, 18 k-points, spin-polarised, 5 steps): 18 s on 16 vCPUs (Intel Xeon).", "r²SCAN+U+rVV10 single point with band energies, 2 runs (15 atoms, 100 k-points, spin-polarised): 26 s (bands at 6 k-points) and 32 s (bands at 24 k-points) on 16 vCPUs (Intel Xeon).", "Together these used 59 vCPU-minutes."]}}